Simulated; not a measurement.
{"formula": "Rb3Sb2I6Cl3", "space_group": "P-3m1", "property": "Mössbauer parameters", "of": {"nucleus": "121Sb"}, "method": {"name": "r²SCAN+rVV10", "program": "dft", "known_error": "In our tests its isomer shifts missed 16 measured ones by 0.5 mm/s on average, and its quadrupole couplings missed 83 measured ones of various elements, three of them Sb's, by 10% in the median."}, "notes": ["The parameters are for atoms at rest. Velocities are for the γ ray of 37.13 keV. The coupling is eQVzz, for the ground level's tabulated quadrupole moment Q of −543 mb (Stone, IAEA, INDC(NDS)-0833, 2021).", "The isomer shift is against InSb, from the density at the nucleus by a straight line that is fitted to the measured shifts of 16 sites. In our tests that line put InSb itself at +0.47 mm/s, and not at zero. How well it ranks similar crystals hasn't been tested.", "Spin–orbit coupling is left out, which can move the gradients at and beside Sb and I. In our tests it moved some heavy elements' by next to nothing, and Bi's in Bi₂Se₃ by over half.", "The remaining notes are on the crystal's structure and ground state.", "The gap of a halide in r²SCAN+rVV10 is typically 25 to 35% too narrow, by our tests.", "With spin–orbit coupling a gap in r²SCAN+rVV10 is usually too narrow, so it needn't be nearer the real one than the gap without."], "structure": {"cell": {"a": 8.098, "c": 9.818}, "sites": [["Rb", "1a", 0, 0, 0], ["Rb", "2d", "1/3", "2/3", 0.2792], ["Sb", "2d", "1/3", "2/3", 0.8332], ["I", "6i", 0.1634, 0.8366, 0.6736], ["Cl", "3e", 0.5, 0, 0]], "relaxed_in": "r²SCAN+rVV10", "starting_structure": "a calculated one, made by putting other elements into a structure from the Materials Project or the Crystallography Open Database and relaxing it with the learned potential PET-OMat"}, "values": {"sites": {"Sb": {"isomer_shift_mm_per_s": -8.21, "quadrupole_coupling_mm_per_s": 2.08, "Vzz_1e21_V_per_m2": -4.74, "asymmetry": 0, "Vzz_axis": "along c"}}}, "ground_state": {"method": "r²SCAN+rVV10", "program": "dft", "energy_above_hull_meV_per_atom": 36, "magnetic_order": "none"}, "notes_on_the_results": {"notes": ["By Löwdin's projections, Sb's valence shell holds 1.93 s and 2.32 p electrons, of which the p orbital along the axis of Vzz holds 0.80 electrons, and the two across it 0.76 each on average. These counts move charge from anions to cations, so they compare only between sites with like neighbours, and to about 0.03 electron. In our tests an imbalance of under 0.2 electron followed the gradient poorly. In a few test crystals an s electron was worth about −19 mm/s of shift, and a p electron +1."]}, "run_times": {"this_property": ["r²SCAN+rVV10 single point with electric field gradients (14 atoms, 100 k-points): 37 s on 4 vCPUs (Intel Xeon).", "r²SCAN+rVV10 single point (14 atoms, 100 k-points): 55 s on 4 vCPUs (Intel Xeon).", "Together these used 6.1 vCPU-minutes."]}}